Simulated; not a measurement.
{"formula": "Zr8Pd3Au", "space_group": "P4/mmm", "property": "Mössbauer parameters", "of": {"nucleus": "197Au"}, "method": {"name": "r²SCAN", "program": "dft", "known_error": "Those of linear gold(I) were 11 to 38% too small, and those of square-planar gold(III) up to 1.9 mm/s off, most of all where the measured one is near zero."}, "notes": ["Spin–orbit coupling is left out, which can move the gradients at and beside Au. In our tests it moved some heavy elements' by next to nothing, and Bi's in Bi₂Se₃ by over half.", "The line was fitted to shifts from −1.47 to +2.45 mm/s, so one outside that range may be further off."], "structure": {"cell": {"a": 3.325, "c": 22.032}, "sites": [["Zr", "2g", 0, 0, 0.1689], ["Zr", "2g", 0, 0, 0.3231], ["Zr", "2h", 0.5, 0.5, 0.0771], ["Zr", "2h", 0.5, 0.5, 0.4164], ["Pd", "1a", 0, 0, 0], ["Pd", "2h", 0.5, 0.5, 0.2466], ["Au", "1b", 0, 0, 0.5]], "relaxed_in": "r²SCAN", "starting_structure": "a guess, made by putting other elements into another crystal's structure, and relaxing or resizing it with learned potentials"}, "values": {"sites": {"Au": {"isomer_shift_mm_per_s": null, "quadrupole_splitting_mm_per_s": -2.27, "Vzz_1e21_V_per_m2": -21.4, "asymmetry": 0, "Vzz_axis": "along c"}}}, "ground_state": {"method": "r²SCAN", "program": "dft", "energy_above_hull_meV_per_atom": 2, "magnetic_order": "none"}, "notes_on_the_results": {"notes": ["The parameters are for atoms at rest. Velocities are for the γ ray of 77.3 keV. The splitting has the sign of eQVzz, for the ground level's tabulated quadrupole moment Q of +547 mb (Stone, IAEA, INDC(NDS)-0833, 2021).", "At Au the isomer shift comes out as +5.66 mm/s.", "By Löwdin's projections in the DFT code, Au's d orbitals hold 9.57 electrons, and dxy + dx²−y² − (dxz + dyz)/2 − dz² is −0.01, with z along the axis of Vzz. These counts move charge from anions to cations, so they compare only between sites with like neighbours, and to about 0.03 electron. A positive imbalance makes Vzz more positive, but uneven p orbitals, which aren't counted, often outweigh it.", "The isomer shift is against a source in Pt, from the density at the nucleus by a straight line that is fitted to the measured shifts of 12 sites. It misses those by nearly a fifth of their range, so the shift isn't given as a value."]}, "run_times": {"this_property": ["r²SCAN single point with electric field gradients (12 atoms, 784 k-points): 68 s on 4 vCPUs (Intel Xeon).", "r²SCAN single point with electric field gradients on a coarser k-mesh as a check (12 atoms, 484 k-points): 52 s on 4 vCPUs (Intel Xeon).", "r²SCAN single point (12 atoms, 484 k-points): 50 s on 4 vCPUs (AMD EPYC).", "Together these used 11 vCPU-minutes."]}}